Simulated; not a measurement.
{"formula": "InGeTe3", "space_group": "P-31m", "property": "Seebeck coefficient against doping and temperature", "of": {"carriers": "electrons"}, "method": {"name": "Boltzmann equation at a constant relaxation time, on HSE06's bands with spin–orbit coupling, as our own script fitted them to its levels and r²SCAN's", "program": "The DFT code and BoltzTraP2 26.3.1", "known_error": "In our tests on 16 doped crystals with gaps under 1 eV in r²SCAN, it missed 66 measured coefficients by 20 μV/K in the median, and nine in ten by under 70."}, "notes": ["BoltzTraP2 interpolated the bands from 220 k-points that symmetry leaves distinct, and misses further points near the edges by about 2 meV.", "Each mass is that of one parabolic band with as many electrons and the same conductivity or Seebeck coefficient. Those are of the electrons alone, and count the undoped crystal's own among them.", "The values without an axis are for grains of all orientations side by side.", "While one sign of carrier conducts, the coefficient depends on how the relaxation time changes with energy, and not on its length. The second set of values has scattering in proportion to the density of states, which in doped crystals missed measurements by more, nearly always falling short, and sometimes had the wrong sign.", "The highest power factor is sought among the dopings of 10¹⁷ to 10²¹ per cm³ that give the coefficient the carriers' own sign, and leave the Fermi level within 0.5 eV of the gap.", "Doping only moves the Fermi level in the static crystal's bands, which is crude at 10²¹ per cm³. Phonon drag and polarons are left out, and whether the crystal can be so doped or so heated isn't calculated.", "The remaining notes are on the crystal's structure and ground state.", "Without spin–orbit coupling, a narrow gap in r²SCAN+rVV10 of a compound of Sb, Te, Hg or Tl can be too wide as well as too narrow.", "With spin–orbit coupling a gap in r²SCAN+rVV10 is usually too narrow, so it needn't be nearer the real one than the gap without."], "caution": "Some of these results are doubtful; see the notes after them.", "structure": {"cell": {"a": 7.145, "c": 7.215}, "sites": [["In", "2c", "1/3", "2/3", 0], ["Ge", "2e", 0, 0, 0.1667], ["Te", "6k", 0.3468, 0, 0.2639]], "relaxed_in": "r²SCAN+rVV10", "starting_structure": "a calculated one, made by putting other elements into a structure from the Materials Project or the Crystallography Open Database and relaxing it with the learned potential PET-OMat"}, "values": {"net_doping_per_cm3": [1e+18, 1e+19, 1e+20, 1e+21], "seebeck_coefficient_microvolt_per_K": {"300 K": [-474, -285, -122, -31], "600 K": [-581, -384, -198, -58], "900 K": [-428, -435, -246, -82]}, "seebeck_coefficient_with_scattering_by_density_of_states_microvolt_per_K": {"300 K": [-363, -184, -82, -6], "600 K": [-496, -305, -140, -14], "900 K": [-245, -360, -182, -27]}, "seebeck_coefficient_by_axis_microvolt_per_K": {"a": {"300 K": [-474, -285, -126, -32], "600 K": [-586, -390, -204, -61], "900 K": [-384, -440, -252, -86]}, "c": {"300 K": [-475, -285, -117, -28], "600 K": [-574, -377, -189, -54], "900 K": [-507, -427, -236, -75]}}, "conductivity_over_relaxation_time_1e18_per_ohm_m_s": {"300 K": [0.069, 0.69, 6.9, 63], "600 K": [0.068, 0.68, 6.8, 59], "900 K": [0.097, 0.66, 6.5, 54]}, "conductivity_over_relaxation_time_by_axis_1e18_per_ohm_m_s": {"a": {"300 K": [0.06, 0.6, 6.0, 61], "600 K": [0.061, 0.61, 6.1, 58], "900 K": [0.093, 0.61, 6.0, 53]}, "c": {"300 K": [0.087, 0.87, 8.6, 66], "600 K": [0.084, 0.83, 8.1, 63], "900 K": [0.1, 0.77, 7.5, 57]}}, "undoped_seebeck_coefficient_microvolt_per_K": {"600 K": 17, "900 K": -96}, "undoped_seebeck_coefficient_with_scattering_by_density_of_states_microvolt_per_K": {"600 K": 369, "900 K": 103}, "undoped_seebeck_coefficient_by_axis_microvolt_per_K": {"a": {"600 K": 186, "900 K": -9}, "c": {"600 K": -494, "900 K": -299}}, "undoped_conductivity_over_relaxation_time_1e18_per_ohm_m_s": {"600 K": 0.0025, "900 K": 0.067}, "undoped_conductivity_over_relaxation_time_by_axis_1e18_per_ohm_m_s": {"a": {"600 K": 0.0028, "900 K": 0.071}, "c": {"600 K": 0.0019, "900 K": 0.061}}, "undoped_carriers_of_each_sign_per_cm3": {"600 K": 1.7e+16, "900 K": 5.8e+17}, "fermi_level_above_the_conduction_band_bottom_eV": {"300 K": [-0.06, 0.0, 0.1, 0.36], "600 K": [-0.2, -0.08, 0.07, 0.35], "900 K": [-0.34, -0.18, 0.02, 0.32]}, "conductivity_mass_in_electron_masses": {"300 K": [0.41, 0.41, 0.41, 0.45], "600 K": [0.41, 0.41, 0.41, 0.47], "900 K": [0.43, 0.43, 0.43, 0.52]}, "seebeck_mass_in_electron_masses": {"300 K": [0.86, 0.91, 0.99, 1.0], "600 K": [0.99, 0.99, 1.0, 0.99], "900 K": [1.0, 1.0, 1.0, 0.96]}, "highest_power_factor_over_relaxation_time_1e10_W_per_m_K2_s": {"300 K": 10, "600 K": 30, "900 K": 50}, "doping_at_that_power_factor_per_cm3": {"300 K": 1e+20, "600 K": 3e+20, "900 K": 4e+20}, "seebeck_coefficient_at_that_power_factor_microvolt_per_K": {"300 K": -120, "600 K": -129, "900 K": -150}, "gap_of_these_bands_eV": 0.78}, "ground_state": {"method": "r²SCAN+rVV10", "program": "dft", "energy_above_hull_meV_per_atom": 0, "magnetic_order": "none"}, "notes_on_the_results": {"notes": ["The bands are r²SCAN's, corrected by a fit to HSE06's own levels at 34 k-points. Near the edges the fit misses a point that is left out of it by about 3 meV, on average.", "The bands have a gap of 0.78 eV, against a gap of 0.52 eV in r²SCAN with spin–orbit coupling. HSE06 was made self-consistent on a thin k-mesh, which can widen a narrow gap by about 0.05 eV.", "Within 0.3 eV of their bottom, the conduction bands have minima at Γ (one valley), at a point near k = (0.63, −0.27, 0.32) (2 valleys, 0.05 eV higher), at Γ (one valley, 0.08 eV higher) and at a point near k = (0.67, −0.33, 0.32) (2 valleys, 0.15 eV higher). Here k is in the reciprocal axes of the conventional cell. Valleys with a barrier of under 15 meV between them count as one.", "The undoped crystal's own electrons and holes change the coefficient by 10 μV/K or more up to 10¹⁸ per cm³ at 900 K, and the second set's often at heavier doping and lower temperature too. Those values hang on the gap, and on giving electrons and holes the same relaxation time.", "The undoped values hang on the gap, and the coefficient above all on the assumption that electrons and holes have the same relaxation time. At 900 K the two sets disagree even in its sign, so the bands alone don't settle it. At 600 K they hold only for a perfect crystal, since a real one's defects can outnumber so few carriers. At 300 K the gap is too wide for the sums to give them."]}, "run_times": {"this_property": ["r²SCAN single point, 2 runs (10 atoms): 10 s (4×4×4 k-mesh) and 15 s (150 k-points) on 4 vCPUs (AMD EPYC).", "r²SCAN single point with band energies (10 atoms, 81 k-points, bands at 65 k-points): 20 s on 16 vCPUs (Intel Xeon).", "r²SCAN single point with band energies, 3 runs (10 atoms, 81 k-points): from 15 s (bands at 21 k-points) to 24 s (bands at 54 k-points) on 4 vCPUs (AMD EPYC), summing to 57 s.", "r²SCAN+SOC single point with band energies, 9 runs (10 atoms, 4×4×4 k-mesh): from 9 s (bands at 3 k-points) to 42 s (bands at 88 k-points) on 16 vCPUs (AMD EPYC), summing to 2.8 min.", "Gaussian-process model of a hybrid's correction to the bands, 3 runs: 1 s each on 4 vCPUs (AMD EPYC), summing to 3 s.", "HSE06+SOC single point with band energies, 2 runs (10 atoms, 12 k-points, light settings): 3.2 min (bands at 12 k-points) and 3.3 min (bands at 18 k-points) on 16 vCPUs (AMD EPYC).", "BoltzTraP2, band interpolation and Boltzmann transport (10 atoms, 9 bands, 220 irreducible k-points): 5 s on 4 vCPUs (AMD EPYC).", "BoltzTraP2, band interpolation and search for valleys (10 atoms, 9 bands, 220 irreducible k-points): 4 s on 4 vCPUs (AMD EPYC).", "Together these used 2.7 vCPU-hours."]}}